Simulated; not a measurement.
{"step": "cyclo[CCCCHCHCH]* → cyclo[CCCCCHCH]* + H*", "face": "Ti₅Si₃(0001)", "about": "Part of a network of reactions for the thermal atomic layer deposition of Ti5Si3 on itself. The slab was cut from the crystal at rev-vdW-DF2's lattice (a = 7.444, c = 5.105 Å), and is 7.7 Å thick, with its lowest 53% of atoms held and Si and Ti outermost. In rev-vdW-DF2 it had the lowest surface energy of 13 endings of 3 low-index faces that aren't polar, each in its smallest cell, at chemical potentials midway between those of the film's equilibria with its two neighbouring solids. It's a magnet in rev-vdW-DF2, with up to 0.3 μB on an atom, and the learned potentials that proposed its structures take no spin. In rev-vdW-DF2's tests of this slab with Cl, CO and an adatom, a finer k-mesh than the energies' moved an energy of adsorption by up to 0.005 eV (0.2%), and more held layers by 0.08 eV (3.8%), where the percentages are of those energies' mean size. The moments lie in the slab's held underside, and the calculated crystal has none. They vary by a few μB a cell with the method and the k-mesh, at little cost in energy. r²SCAN+rVV10 would make the clean slab a stronger magnet, and 10 meV an atom lower than without spin, but that state isn't used.", "method": "Plane-wave PAW DFT in our DFT code. rev-vdW-DF2 made the structures and vibrations, from starts that learned potentials proposed, and r²SCAN+rVV10, optB88-vdW and RPBE are single points on those structures. optB88-vdW is close kin to rev-vdW-DF2, so their agreement shows little, and RPBE has no dispersion, so it binds large fragments too weakly. A star marks what is adsorbed. Each fragment is alone in its cell on a clean face, where a film that grows is crowded and rough. Energies are electronic, with no zero-point energy unless they say so. The slab is Ti54Si36, with its lowest 48 atoms held, in a cell of 1.44 nm² by 25 Å, with a dipole correction. Its k-mesh is 2×2 shifted for structures and 3×3 shifted for energies, which are extrapolated from a Gaussian smearing of 0.2 eV. Each energy had a search for lower electronic states. rev-vdW-DF2's also tested for a magnet, and the other methods have spin only where it found one. Wavenumbers are with the slab held still, so by the reduced mass the stretch of a bond to one of its atoms is too low, by up to about half where that atom is much the lighter. Reactants and products are each at their lowest found, and apart, from runs that aren't among those timed here. Atoms count as bonded within 1.22 times the sum of their covalent radii plus 0.1 Å, and hollows of different stacking aren't told apart.", "search": "The learned potential PET-MAD began 18 scans and 40 guesses with the bonds half made, and refined the lowest, which it also tried at 24 other places. Another learned potential climbed from 32 copies of the lowest tops. DFT tried 1 of the lowest paths, and a lower one may exist. Moves between sites and conformers are taken to be faster than the step. One calculator jumped between all these structures, which is the likely cause of any warning on its trajectory's energy.", "known_errors": ["Against 15 barriers of small molecules on Ru, Rh, Ir and NiAl, derived from measurements (three are those of functionals that match molecular beams, one of them RPBE), the mean absolute error was 0.41 eV (46% of the mean size) in rev-vdW-DF2, 0.50 (55%) in r²SCAN+rVV10, 0.35 (39%) in optB88-vdW and 0.16 (18%) in RPBE. On average rev-vdW-DF2 put the 7 from the gas 0.56 eV (77%) too low, the 5 splittings on the surface 0.29 eV (31%) too low and the 3 recombinations 0.28 eV (22%) too high. In rev-vdW-DF2, 29 differences between them of over 0.2 eV (0.87 on average) were 58% off, and 86% had the right sign. So rev-vdW-DF2 missed our pass mark (0.2 eV and 25%, with differences under 50% off and 85% right in sign). RPBE met it. Trends between faces are barely tested. No measured case had a halogen, a precursor or a large ligand, or was on Mo or a silicide.", "A random 162 steps were searched again on PET-MAD alone, about three times as hard and from another seed. In rev-vdW-DF2 its top was over 0.1 eV lower (about 14% of a typical barrier) in 24, and that much higher in 11. Only 10 of the lower ones were converged saddles that lead to the products, and those were at most 0.5 eV lower.", "As a test of the program alone, VASP made r²SCAN+rVV10 single points on the same structures for 1099 steps of smaller fragments without spin. Its barriers differed from our DFT code's by a mean 0.004 eV (0.6% of their mean size), and by at most 0.03."], "outcome": "The top is a saddle that was converged on DFT's forces, with a negative curvature along its mode. DFT relaxations from its two sides gave the structures before and after it. Those could stop at 0.05 eV/Å, so either may be a shelf and no true minimum.", "top_above_the_reactants_eV": {"rev-vdW-DF2": 2.37, "r²SCAN+rVV10": 2.49, "optB88-vdW": 2.41, "RPBE": 2.42, "range": "0.12 eV, 5% of their mean size (0.12 eV without RPBE)"}, "reaction_energy_eV": {"rev-vdW-DF2": 0.3, "r²SCAN+rVV10": 0.27, "optB88-vdW": 0.32, "RPBE": 0.4, "range": "0.13 eV, 40% of their mean size (0.05 eV without RPBE)", "signs": "agree"}, "rates": {"about": "By transition-state theory, at kT/h over the highest in free energy of the top and the two sides, with no tunnelling, diffusion or count of equivalent paths. Where two fragments meet, a constant is per site, and is to be multiplied by both coverages. The adsorbate's atoms vibrate harmonically on a rigid slab, with imaginary modes and those under 50 cm⁻¹ raised to that, which understates the entropy of what is loosely bound.", "°C": [200, 300, 400], "forward": {"rev-vdW-DF2_zero_point_change_to_the_top_eV": -0.22, "rev-vdW-DF2_prefactor_over_the_top_at_300_°C_per_s": "1.4e+13", "log10_rate_constant_per_s": {"rev-vdW-DF2": [-9.8, -5.7, -2.8], "r²SCAN+rVV10": [-11.1, -6.8, -3.7], "optB88-vdW": [-10.2, -6.1, -3.1], "RPBE": [-10.4, -6.2, -3.2], "range": [1.3, 1.1, 0.9], "range_without_RPBE": [1.3, 1.1, 0.9]}}, "backward": {"rev-vdW-DF2_zero_point_change_to_the_top_eV": -0.1, "rev-vdW-DF2_prefactor_over_the_top_at_300_°C_per_s": "2.6e+13", "log10_rate_constant_per_s": {"rev-vdW-DF2": [-7.7, -3.9, -1.2], "r²SCAN+rVV10": [-9.3, -5.2, -2.4], "optB88-vdW": [-7.9, -4.1, -1.4], "RPBE": [-7.2, -3.5, -0.9], "range": [2.1, 1.7, 1.5], "range_without_RPBE": [1.6, 1.3, 1.2]}}}, "in_rev-vdW-DF2": {"apart": {"cyclo[CCCCHCHCH]*": "C to 3 Ti; C to 1 Si and 2 Ti (×2); C to 1 Ti (×3)", "cyclo[CCCCCHCH]*": "C to 3 Ti; C to 1 Si and 2 Ti (×2); C to 1 Si and 1 Ti; C to 1 Ti (×2)", "H*": "H to 3 Ti"}, "along_the_path": {"before": {"eV_against_the_top_on_the_structures_mesh": -2.36, "parting_C3–H4_Å": 1.09, "bonded": "C to 3 Ti; C to 1 Si and 2 Ti (×2); C to 1 Ti (×3)"}, "top": {"eV_against_the_top_on_the_structures_mesh": 0.0, "parting_C3–H4_Å": 1.91, "bonded": "C to 3 Ti; C to 1 Si and 2 Ti (×2); C to 1 Si and 1 Ti; H to 1 Si; C to 1 Ti (×2)"}, "after": {"eV_against_the_top_on_the_structures_mesh": -0.77, "parting_C3–H4_Å": 2.95, "bonded": "C to 3 Ti; C to 1 Si and 2 Ti (×2); C to 1 Si and 1 Ti; H to 1 Si and 2 Ti; C to 1 Ti (×2)"}}, "at_the_top": {"bonds_to_the_slab_Å": {"C1–Ti(s)": [2.1, 2.1, 2.22], "C2–Ti(s)": [2.08, 2.28], "C2–Si(s)": [2.08], "C3–Ti(s)": [2.4], "C3–Si(s)": [2.41], "H4–Si(s)": [1.67], "C5–Ti(s)": [2.43], "C7–Ti(s)": [2.37], "C9–Si(s)": [2.1], "C9–Ti(s)": [2.21, 2.23]}, "own_bonds_Å": {"C1–C2": 1.46, "C2–C3": 1.4, "C3–C5": 1.41, "C5–H6": 1.09, "C5–C7": 1.43, "C7–H8": 1.09, "C1–C9": 1.44, "C7–C9": 1.44}, "bader_charge_e": -2.86, "bader_charges_e": {"C1": -0.69, "C2": -0.73, "C3": -0.21, "H4": -0.42, "C5": -0.09, "H6": 0.06, "C7": -0.1, "H8": 0.06, "C9": -0.72}, "work_function_eV": {"clean": 4.54, "with_it": 4.52}, "d_band_centre_of_the_bonded_atoms_when_clean_eV": 0.95, "moment_of_the_cell_μB": {"clean": 2.07, "with_it": 1.42}, "largest_move_of_a_slab_atom_Å": 0.26, "wavenumbers_cm-1": "884i 177 191 236 287 331 362 421 458 510 579 594 631 776 866 894 912 1015 1031 1129 1236 1283 1302 1365 1389 3061 3072", "structure_Å": "C1 0.00 0.00 0.98; C2 -1.31 -0.57 1.26; C3 -1.44 -1.77 1.96; H4 -3.15 -2.22 1.22; C5 -0.28 -2.45 2.40; H6 -0.35 -3.40 2.93; C7 1.02 -1.92 2.13; H8 1.89 -2.50 2.44; C9 1.18 -0.73 1.34; Ti(s) -0.05 -2.01 0.02; Ti(s) -1.48 0.87 -0.23; Ti(s) 1.54 0.89 -0.13; Si(s) -2.58 -1.44 -0.14; Si(s) 2.53 -1.44 -0.09"}}, "doubts": ["Some of these results are doubtful; see the notes after them."], "notes_on_the_results": {"doubts": ["cyclo[CCCCHCHCH]* has no spin in r²SCAN+rVV10, which would make the slab a stronger magnet. Its energy includes rev-vdW-DF2's change with spin less the clean slab's, of -0.01 eV.", "cyclo[CCCCHCHCH]* had the program's warning on its electronic state: unconfirmed state.", "cyclo[CCCCCHCH]* has no spin in r²SCAN+rVV10, which would make the slab a stronger magnet. Its energy includes rev-vdW-DF2's change with spin less the clean slab's, of -0.01 eV.", "cyclo[CCCCCHCH]* had the program's warning on its electronic state: unconfirmed state.", "H* has no spin in r²SCAN+rVV10, which would make the slab a stronger magnet. Its energy includes rev-vdW-DF2's change with spin less the clean slab's, of -0.03 eV.", "H* had the program's warning on its electronic state: changed order, unconfirmed state.", "The top has no spin in r²SCAN+rVV10, which would make the slab a stronger magnet. Its energy includes rev-vdW-DF2's change with spin less the clean slab's, of 0.00 eV.", "The top had the program's warning on its electronic state: unconfirmed state."]}, "run_times": ["a search for a fragment's poses with the learned potential PET-MAD (99 atoms): 774 s on 16 vCPUs (Intel Xeon).", "a search for a step's saddles with the learned potential PET-MAD (99 atoms): 659 s on 16 vCPUs (AMD EPYC).", "rev-vdW-DF2 search for a saddle and its ends in our DFT code, with the learned potential PET-MAD choosing the steps (99 atoms): 2,530 s on 16 vCPUs (Intel Xeon).", "rev-vdW-DF2 relaxation of a slab in our DFT code (90 atoms): 360 s on 16 vCPUs (AMD EPYC).", "rev-vdW-DF2 single point on a slab in our DFT code, with a search for lower electronic states, 5 runs (90 to 99 atoms): 38 to 9,352 s each on 16 vCPUs (AMD EPYC, Intel Xeon).", "r²SCAN+rVV10 single point on a slab in our DFT code, with a search for lower electronic states, 2 runs (90 to 99 atoms): 250 to 334 s each on 16 vCPUs (AMD EPYC, Intel Xeon).", "optB88-vdW single point on a slab in our DFT code, with a search for lower electronic states, 2 runs (90 to 99 atoms): 889 to 2,132 s each on 16 vCPUs (AMD EPYC, Intel Xeon).", "RPBE single point on a slab in our DFT code, with a search for lower electronic states, 2 runs (90 to 99 atoms): 1,175 to 1,782 s each on 16 vCPUs (AMD EPYC, Intel Xeon).", "searches for saddles and their ends with a learned potential, and not DFT (99 atoms): 31 s on one shared H100.", "rev-vdW-DF2 force constants of an adsorbate by finite differences in our DFT code, 2 runs (99 atoms): 1,304 to 1,314 s each on 16 vCPUs (AMD EPYC)."]}